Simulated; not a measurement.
{"formula": "CaTiN2", "space_group": "Pmmn", "property": "phonon spectrum", "method": {"name": "harmonic phonons by finite displacements in r²SCAN", "program": "The DFT code for the forces and phonopy 4.13 for the interpolation, with our own scripts for the force constants and sums", "known_error": "In our tests of r²SCAN on insulators without moments, the highest optical frequency at Γ, without any longitudinal shift, was typically 1.3% from the measured one (91 crystals) and the entropy at 298 K 1.2% (62), with nine in ten within about 6 and 4%, but one soft polar mode was 30% too low."}, "notes": ["The force constants are from frozen waves at 9 distinct wavevectors, on a superlattice that is at least 10 Å across.", "The LO–TO splitting is from Born charges and ε∞ found by perturbation theory with r²SCAN.", "The optical frequencies at Γ are without the shift of the longitudinal modes.", "The sums over the modes are given whether or not the crystal survives to each temperature, and leave out anharmonicity and thermal expansion.", "An instability between the calculated wavevectors could be missed, as could a weak one to a uniform strain.", "The Debye temperature is that of a Debye spectrum with the same mean frequency, and can lie far from the usual one, which rests on the sound waves.", "The dispersion's lines are in the reciprocal axes of the conventional cell, and run from Γ up to the wave that doubles the primitive cell. A point with * is interpolated, which is least sure for the lowest branches, and can make a real mode imaginary. At ζ = 0 the longitudinal modes have their shift for that direction.", "Wavevectors q are in the reciprocal axes of the conventional cell."], "values": {"has_imaginary_modes": false, "highest_frequency_cm-1": 875, "optical_frequencies_at_gamma_cm-1": [121, 142, 146, 161, 206, 210, 222, 250, 256, 286, 332, 346, 359, 364, 458, 491, 577, 676, 703, 707, 844], "highest_longitudinal_frequency_at_gamma_cm-1": 875, "frequencies_at_zone_boundary_cm-1": {"q = (0, 0, 1/2)": [74, 81, 95, 102, 150, 157, 165, 184, 184, 225, 240, 262, 316, 341, 349, 359, 373, 459, 492, 574, 677, 704, 848, 874], "q = (1/2, 1/2, 0)": [121, 121, 153, 153, 184, 184, 192, 192, 285, 285, 340, 340, 343, 343, 374, 374, 497, 497, 500, 500, 702, 702, 826, 826], "q = (0, 1/2, 1/2)": [121, 121, 138, 138, 160, 160, 201, 201, 272, 272, 314, 314, 350, 350, 384, 384, 468, 468, 597, 597, 711, 711, 807, 807], "q = (0, 1/2, 0)": [122, 122, 164, 164, 200, 200, 200, 200, 215, 215, 314, 314, 340, 340, 387, 387, 487, 487, 597, 597, 712, 712, 799, 799], "q = (1/2, 0, 1/2)": [124, 124, 134, 134, 181, 181, 228, 228, 255, 255, 331, 331, 340, 340, 424, 424, 444, 444, 614, 614, 651, 651, 775, 775], "q = (1/2, 0, 0)": [136, 136, 159, 159, 194, 194, 216, 216, 227, 227, 331, 331, 332, 332, 433, 433, 447, 447, 614, 614, 664, 664, 764, 764], "q = (1/2, 1/2, 1/2)": [137, 137, 172, 172, 198, 198, 219, 219, 260, 260, 305, 305, 320, 320, 407, 407, 495, 495, 495, 495, 700, 700, 829, 829]}, "dispersion_cm-1": {"(ζ, 0, 0)": {"ζ = 0": [0, 0, 0, 142, 146, 161, 168, 207, 210, 222, 250, 256, 286, 332, 346, 359, 364, 491, 577, 676, 703, 707, 711, 844], "ζ = 1/8*": [41, 61, 63, 146, 154, 158, 175, 216, 228, 238, 251, 261, 290, 337, 346, 357, 380, 502, 567, 670, 698, 710, 714, 836], "ζ = 1/4*": [85, 102, 112, 152, 168, 173, 187, 218, 242, 250, 282, 291, 301, 352, 356, 363, 413, 530, 539, 661, 682, 701, 728, 814], "ζ = 3/8*": [123, 129, 145, 150, 188, 193, 201, 216, 230, 243, 316, 318, 321, 343, 396, 402, 437, 496, 570, 653, 658, 682, 745, 788], "ζ = 1/2": [136, 136, 159, 159, 194, 194, 216, 216, 227, 227, 331, 331, 332, 332, 433, 433, 447, 447, 614, 614, 664, 664, 764, 764]}, "(0, ζ, 0)": {"ζ = 0": [0, 0, 0, 121, 146, 161, 179, 206, 210, 222, 250, 256, 307, 332, 346, 359, 364, 458, 577, 676, 703, 707, 747, 844], "ζ = 1/8*": [51, 56, 89, 129, 144, 160, 178, 211, 215, 219, 257, 269, 307, 330, 362, 370, 370, 470, 559, 672, 693, 733, 746, 842], "ζ = 1/4*": [92, 102, 140, 145, 151, 160, 188, 213, 213, 249, 254, 301, 320, 331, 353, 392, 414, 505, 527, 658, 694, 739, 760, 833], "ζ = 3/8*": [110, 132, 150, 160, 167, 179, 204, 210, 214, 238, 284, 328, 335, 337, 355, 403, 458, 504, 551, 633, 701, 726, 780, 818], "ζ = 1/2": [122, 122, 164, 164, 200, 200, 200, 200, 215, 215, 314, 314, 340, 340, 387, 387, 487, 487, 597, 597, 712, 712, 799, 799]}, "(0, 0, ζ)": {"ζ = 0": [0, 0, 0, 121, 142, 146, 161, 206, 210, 250, 256, 279, 286, 332, 346, 359, 364, 458, 491, 585, 676, 703, 844, 875], "ζ = 1/8*": [21, 27, 45, 117, 138, 147, 162, 197, 220, 245, 257, 267, 292, 336, 351, 358, 364, 458, 491, 583, 677, 703, 845, 875], "ζ = 1/4*": [41, 53, 88, 108, 130, 148, 164, 190, 230, 235, 240, 259, 302, 340, 355, 361, 362, 459, 491, 580, 677, 704, 846, 875], "ζ = 3/8*": [60, 77, 94, 116, 129, 149, 165, 186, 209, 228, 238, 261, 312, 341, 351, 360, 370, 459, 491, 576, 677, 704, 848, 874], "ζ = 1/2": [74, 81, 95, 102, 150, 157, 165, 184, 184, 225, 240, 262, 316, 341, 349, 359, 373, 459, 492, 574, 677, 704, 848, 874]}}, "density_of_states": {"bin_width_cm-1": 50, "percent_of_modes": [0, 2, 12, 14, 9, 9, 11, 7, 5, 5, 5, 2, 2, 4, 4, 3, 5, 0]}, "mean_frequency_cm-1": 370, "mean_frequency_by_element_cm-1": {"Ca": 184, "Ti": 353, "N": 471}, "debye_temperature_of_the_mean_frequency_K": 709, "widest_gap_cm-1": 0, "zero_point_energy_meV_per_atom": 68.7, "vibrational_free_energy_meV_per_atom": {"50 K": 69, "100 K": 67, "200 K": 59, "298 K": 44, "600 K": -40, "1000 K": -206}, "vibrational_entropy_J_per_K_mol_atoms": {"50 K": 0.8, "100 K": 4.0, "200 K": 11.9, "298 K": 18.6, "600 K": 33.5, "1000 K": 45.6}, "isochoric_heat_capacity_J_per_K_mol_atoms": {"50 K": 2.3, "100 K": 7.6, "200 K": 15.0, "298 K": 18.8, "600 K": 23.0, "1000 K": 24.2}, "isochoric_specific_heat_at_298_K_J_per_g_K": 0.65, "mean_on_site_force_constant_N_per_m": {"Ca": 93, "Ti": 427, "N": 224}, "rms_displacement_along_one_axis_at_298_K_Å": {"Ca": 0.091, "Ti": 0.06, "N": 0.088}, "rms_displacement_along_one_axis_at_0_K_Å": {"Ca": 0.051, "Ti": 0.036, "N": 0.059}, "rms_displacement_by_axis_at_298_K_Å": {"Ca": {"a": 0.098, "b": 0.097, "c": 0.076}, "Ti": {"a": 0.063, "b": 0.057, "c": 0.06}, "N": {"a": 0.088, "b": 0.083, "c": 0.091}}}, "structure": {"origin_choice": 2, "cell": {"a": 3.633, "b": 3.905, "c": 7.53}, "sites": [["Ca", "2a", 0.25, 0.25, 0.1503], ["Ti", "2a", 0.25, 0.25, 0.5926], ["N", "2a", 0.25, 0.25, 0.8362], ["N", "2b", 0.25, 0.75, 0.5248]], "relaxed_in": "r²SCAN", "starting_structure": "a measured one from the Crystallography Open Database"}, "ground_state": {"method": "r²SCAN", "program": "dft", "energy_above_hull_meV_per_atom": 0, "magnetic_order": "none"}, "notes_on_the_results": {"notes": ["The zone's boundary is listed only where a wave doubles the cell. The softest mode there has 63% of its kinetic energy on Ti and 33% on N, and moves the atoms mostly along a. N moves furthest.", "The spectrum has no gap wider than 6 cm⁻¹.", "The remaining notes are on the crystal's structure and ground state.", "At its size, the gap in r²SCAN is typically 20 to 40% too narrow, by our tests, and can be under half the real one."]}, "run_times": {"this_property": ["r²SCAN single point, 9 runs (8 atoms, 192 k-points): 8 to 17 s each on 4 vCPUs (AMD EPYC), summing to 2.2 min.", "r²SCAN single point, 40 runs: from 10 s (16 atoms, 96 k-points) to 27 s (32 atoms, 48 k-points) on 16 vCPUs, summing to 9.9 min.", "r²SCAN DFPT permittivity and Born charges with their ground state (8 atoms, 216 k-points, 1,000-point k-mesh for the density and further k-points of its own for the field's response): 34 s on 16 vCPUs (AMD EPYC).", "phonopy, phonon spectrum and thermal properties from given force constants (8 atoms): 2 s on 4 vCPUs (AMD EPYC).", "phonopy, phonon density of states from given force constants (8 atoms): 2 s on 4 vCPUs (AMD EPYC).", "phonopy, phonon dispersion from given force constants (8 atoms): 2 s on 4 vCPUs (AMD EPYC).", "Together these used 2.9 vCPU-hours."]}}